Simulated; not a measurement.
{"material": "amorphous C₅₅Si₂₀N₁₈H₇ at 2.419 g/cm³", "family": "covalent amorphous films", "design": {"base": "C", "second": "Si", "second_percent": 20, "third": "N", "third_percent": 18, "fourth": "H", "fourth_percent": 7, "packing": 80}, "nominal_atomic_percent": {"C": 55.0, "H": 7.0, "N": 18.0, "Si": 20.0}, "method": "One cell of this glass, which learned potentials quenched from the melt and DFT then relaxed. One cell's values scatter about the glass's. Springs hindered gas molecules from forming while it was hot, and where there is Si they also hinder any O from bonding to C or H. The density is an input. So fast a quench leaves far more dangling bonds than a real film has, and the composition may really crystallise or unmix. VASP then calculated the cells in r²SCAN+rVV10 at one k-point, without spin. A cell counts as relaxed if no force is over 0.15 eV/Å. A learned potential proposes how the ions follow a strain or a field, and directions in which it slides are pinned. That can leave one cell's modulus a fifth too high. The moduli are Voigt's averages, an upper bound. Neighbours are counted within 0.4 Å of the sum of their covalent radii but not across four-membered rings, and their means are over the atoms other than hydrogen. The mean bond length averages each kind of bond's median, and leaves out bonds to hydrogen. The formation energy is from the elements' crystals and molecules, whose runs had their own cutoff and k-meshes, with no correction. The electrons' responses are plain r²SCAN's. The spectrum is of independent electrons on a finer mesh, with the empty bands raised by HSE06's shift. The index is at 633 nm, from ε∞ in a finite field, with that spectrum's dispersion. A defect's absorption can pull a cell's index below √ε∞.", "check_against_measurements": {"summary": "Against measurements on deposited films, at their measured densities, this method's mean error, and its root-mean-square error in a change, were: Young's modulus 15% high and 31% (9 cases, and 4 with no value); index 31% high and 76% (10 cases, and 7 with no value); dielectric constant κ 4% low and 23% (13 cases, and 1 with no value). Over amorphous materials of all sorts, they were 1% high and 2% for 50 bond lengths, and 1% high and 13% for 53 coordination numbers. The index did no better than predicting no change. No formation energy or thermal conductivity was compared.", "properties": {"Young's modulus": {"bar": "missed, with an error in a change of 31%, against a bar of 22% and 143% for predicting no change", "least_change_taken_as_resolved": "37%"}, "dielectric constant κ": {"bar": "missed, with an error in a change of 23%, against a bar of 15% and 40% for predicting no change", "least_change_taken_as_resolved": "27%"}, "mean bond length": {"bar": "missed, with an error in a change of 2.7% among films, against a bar of 2% and 22% for predicting no change", "least_change_taken_as_resolved": "4%"}, "mean coordination number": {"bar": "missed, with an error in a change of 13% (15% among films), against a bar of 10% and 69% for predicting no change", "least_change_taken_as_resolved": "17%"}}, "failed": {"refractive index": "an error in a change of 76%, against a bar of 3.5% and 18% for predicting no change"}}, "atoms_in_the_cell": {"C": 59, "H": 8, "N": 20, "Si": 21}, "density_g_per_cm3": 2.419, "youngs_modulus_gpa": 158.746, "mean_coordination": 3.24, "mean_bond_length_angstrom": 1.599, "formation_energy_ev_per_atom": 0.011, "pressure_gpa": 4.922, "bulk_modulus_gpa": 119.868, "shear_modulus_gpa": 62.045, "failures": [], "structure_from_the_learned_potential": {"cubic_cell_side_angstrom": 10.289, "positions_angstrom": {"C": [[2.346, 0.417, 5.783], [1.829, 9.126, 3.924], [0.549, 1.966, 1.264], [1.816, 0.128, 4.513], [0.535, 4.384, 3.85], [2.189, 3.429, 8.583], [1.856, 4.549, 7.748], [5.076, 7.643, 8.33], [6.632, 0.064, 0.636], [0.041, 1.902, 4.245], [8.012, 9.698, 0.574], [1.082, 1.105, 3.668], [1.788, 6.489, 6.537], [5.825, 8.214, 7.352], [3.196, 8.409, 6.637], [2.132, 7.673, 5.968], [3.209, 9.059, 8.907], [7.76, 9.586, 3.577], [0.557, 3.24, 6.05], [2.965, 9.879, 6.745], [0.64, 4.409, 2.461], [1.819, 10.244, 1.76], [2.314, 7.766, 0.537], [2.261, 1.055, 9.971], [0.618, 4.259, 0.049], [1.222, 6.792, 3.906], [9.638, 4.702, 9.555], [3.185, 10.217, 8.109], [4.199, 2.693, 7.285], [1.444, 5.48, 0.465], [7.761, 6.007, 6.275], [1.076, 4.359, 6.614], [7.52, 0.483, 4.272], [3.044, 2.418, 8.116], [3.527, 7.843, 8.173], [5.717, 10.084, 1.593], [7.782, 9.616, 7.335], [2.717, 8.978, 10.192], [0.306, 3.238, 4.692], [2.722, 6.67, 8.753], [1.412, 6.747, 2.533], [2.208, 6.545, 10.089], [1.434, 3.236, 9.714], [0.113, 3.486, 1.444], [7.282, 8.347, 7.164], [1.839, 9.082, 2.532], [0.845, 5.595, 4.527], [8.114, 7.265, 6.624], [2.236, 5.871, 7.76], [1.84, 7.868, 1.835], [1.186, 5.565, 1.831], [3.97, 6.942, 3.127], [1.699, 7.909, 4.641], [2.269, 10.179, 0.456], [1.486, 2.086, 0.143], [1.203, 1.098, 2.306], [1.045, 5.544, 5.87], [2.885, 1.16, 8.723], [9.034, 4.016, 8.646]], "H": [[0.492, 8.215, 8.963], [9.14, 7.569, 6.444], [8.564, 5.408, 5.861], [0.538, 2.306, 6.589], [4.807, 0.398, 1.593], [0.161, 10.204, 6.706], [2.237, 1.446, 6.085], [8.14, 3.155, 3.127]], "N": [[9.873, 8.596, 8.733], [3.631, 4.224, 4.594], [5.06, 2.177, 4.436], [7.509, 6.862, 9.543], [7.871, 5.012, 1.412], [3.748, 3.244, 1.863], [8.93, 9.033, 3.306], [8.036, 2.249, 0.644], [4.334, 7.916, 2.605], [5.826, 4.983, 8.151], [5.093, 6.533, 5.501], [5.232, 9.346, 4.53], [5.316, 2.916, 10.004], [6.874, 2.04, 8.397], [5.306, 5.593, 0.547], [9.352, 7.373, 0.83], [5.67, 4.832, 3.169], [6.855, 7.412, 2.325], [8.267, 1.975, 6.428], [9.466, 1.122, 8.84]], "Si": [[8.629, 5.95, 0.209], [4.641, 4.023, 0.76], [6.005, 8.841, 2.962], [5.912, 6.273, 9.304], [6.035, 5.302, 6.426], [4.869, 8.231, 5.783], [6.593, 1.769, 10.147], [5.51, 3.296, 8.333], [4.659, 3.345, 5.732], [8.372, 8.243, 1.929], [8.564, 8.268, 9.786], [6.869, 0.896, 6.96], [5.833, 0.691, 4.879], [9.205, 1.002, 0.307], [8.815, 1.425, 4.931], [6.431, 5.784, 1.964], [8.622, 2.42, 8.039], [9.525, 9.979, 7.814], [8.521, 3.47, 1.743], [4.512, 3.383, 3.31], [4.532, 5.608, 4.225]]}}, "structure_relaxed_by_dft": {"cubic_cell_side_angstrom": 10.289, "positions_angstrom": {"C": [[2.322, 0.425, 5.8], [1.83, 9.142, 3.914], [0.561, 1.999, 1.262], [1.809, 0.138, 4.501], [0.518, 4.404, 3.845], [2.145, 3.427, 8.549], [1.83, 4.565, 7.74], [5.072, 7.622, 8.32], [6.622, 0.05, 0.616], [0.097, 1.91, 4.3], [8.009, 9.694, 0.583], [1.106, 1.125, 3.662], [1.788, 6.51, 6.528], [5.866, 8.168, 7.364], [3.233, 8.419, 6.631], [2.153, 7.688, 5.962], [3.222, 9.08, 8.895], [7.78, 9.591, 3.543], [0.484, 3.279, 6.07], [2.957, 9.894, 6.736], [0.643, 4.424, 2.456], [1.796, 10.255, 1.745], [2.326, 7.768, 0.527], [2.268, 1.063, 9.968], [0.617, 4.268, 0.042], [1.204, 6.819, 3.903], [9.611, 4.738, 9.527], [3.197, 10.237, 8.11], [4.181, 2.738, 7.292], [1.433, 5.483, 0.451], [7.782, 5.972, 6.261], [1.037, 4.394, 6.612], [7.571, 0.479, 4.25], [3.019, 2.429, 8.1], [3.542, 7.864, 8.152], [5.689, 10.056, 1.559], [7.789, 9.581, 7.364], [2.728, 8.983, 10.184], [0.285, 3.264, 4.692], [2.725, 6.681, 8.737], [1.389, 6.774, 2.523], [2.22, 6.544, 10.078], [1.405, 3.234, 9.691], [0.119, 3.509, 1.421], [7.313, 8.296, 7.169], [1.813, 9.097, 2.518], [0.813, 5.623, 4.523], [8.152, 7.226, 6.619], [2.233, 5.881, 7.745], [1.818, 7.886, 1.819], [1.182, 5.585, 1.831], [3.929, 6.925, 3.135], [1.714, 7.927, 4.64], [2.25, 10.177, 0.441], [1.487, 2.095, 0.132], [1.189, 1.118, 2.295], [1.018, 5.575, 5.866], [2.901, 1.177, 8.73], [8.981, 4.055, 8.618]], "H": [[0.503, 8.304, 9.095], [9.183, 7.529, 6.434], [8.567, 5.364, 5.81], [0.496, 2.346, 6.616], [4.748, 0.327, 1.532], [0.195, 10.214, 6.707], [2.221, 1.459, 6.106], [8.182, 3.164, 3.128]], "N": [[9.884, 8.579, 8.743], [3.627, 4.209, 4.589], [5.068, 2.159, 4.445], [7.489, 6.877, 9.55], [7.854, 5.021, 1.409], [3.745, 3.208, 1.868], [8.981, 9.037, 3.344], [8.023, 2.257, 0.636], [4.325, 7.893, 2.625], [5.842, 4.972, 8.151], [5.1, 6.499, 5.519], [5.284, 9.329, 4.529], [5.33, 2.926, 10.017], [6.867, 2.012, 8.395], [5.299, 5.591, 0.556], [9.347, 7.369, 0.837], [5.658, 4.833, 3.178], [6.86, 7.408, 2.355], [8.294, 1.913, 6.454], [9.452, 1.099, 8.861]], "Si": [[8.618, 5.953, 0.203], [4.635, 4.015, 0.778], [6.045, 8.86, 2.946], [5.908, 6.268, 9.311], [6.061, 5.271, 6.429], [4.902, 8.209, 5.785], [6.572, 1.749, 10.149], [5.518, 3.284, 8.342], [4.633, 3.341, 5.733], [8.395, 8.25, 1.958], [8.556, 8.271, 9.795], [6.884, 0.865, 6.977], [5.868, 0.689, 4.897], [9.192, 0.991, 0.319], [8.903, 1.289, 5.017], [6.417, 5.79, 1.966], [8.625, 2.414, 8.061], [9.548, 9.968, 7.824], [8.508, 3.486, 1.728], [4.511, 3.356, 3.311], [4.518, 5.594, 4.234]]}}, "run_times": ["melt and quenches on learned NEPs in LAMMPS, and an anneal on PET-MAD-S 1.6, 6 runs (104 to 108 atoms): 3,337 to 6,574 s each on 4 vCPUs (AMD EPYC, Intel Xeon).", "r²SCAN+rVV10 relaxation in VASP, 6 runs (104 to 108 atoms): 299 to 715 s each on 16 vCPUs (AMD EPYC, Intel Xeon).", "r²SCAN response to a field in VASP (105 atoms): 864 s on 16 vCPUs (Intel Xeon).", "r²SCAN+rVV10 force constants in VASP (105 atoms): 843 s on 16 vCPUs (AMD EPYC).", "r²SCAN+rVV10 elastic constants in VASP, 6 runs (104 to 108 atoms): 644 to 1,191 s each on 16 vCPUs (AMD EPYC, Intel Xeon).", "HSE06 levels in VASP, 4 runs (104 to 105 atoms): 76 to 740 s each on 16 vCPUs (AMD EPYC).", "r²SCAN optical spectrum in VASP, 4 runs (104 to 105 atoms): 217 to 491 s each on 16 vCPUs (AMD EPYC, Intel Xeon).", "r²SCAN response to a field in VASP, with no result, 3 runs: 33 to 3,269 s each on 16 vCPUs (AMD EPYC, Intel Xeon)."]}